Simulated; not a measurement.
{"formula": "Y3Pt12Ga", "space_group": "P4/mmm", "property": "electric field gradients and quadrupole couplings", "method": {"name": "r²SCAN", "program": "dft", "known_error": "These runs use's own PAW data, which differ from the ground state's."}, "notes": ["The gradients are for atoms at rest. Vzz is the tensor's principal value of largest size. A coupling is the size of eQVzz/h, for the isotope's tabulated quadrupole moment Q (Stone, IAEA, INDC(NDS)-0833, 2021). A site's number counts its element's sites in the structure's order.", "Spin–orbit coupling is left out, which can move the gradients at and beside Pt. In our tests it moved some heavy elements' by next to nothing, and Bi's in Bi₂Se₃ by over half."], "caution": "Some of these results are doubtful; see the notes after them.", "structure": {"cell": {"a": 4.068, "c": 16.087}, "sites": [["Y", "1a", 0, 0, 0], ["Y", "2g", 0, 0, 0.2561], ["Pt", "1c", 0.5, 0.5, 0], ["Pt", "1d", 0.5, 0.5, 0.5], ["Pt", "2h", 0.5, 0.5, 0.2579], ["Pt", "4i", 0, 0.5, 0.1286], ["Pt", "4i", 0, 0.5, 0.3865], ["Ga", "1b", 0, 0, 0.5]], "relaxed_in": "r²SCAN", "starting_structure": "a calculated one from the Alexandria database"}, "values": {"sites": {"Y1": {"Vzz_1e21_V_per_m2": null}, "Y2": {"Vzz_1e21_V_per_m2": -0.05, "asymmetry": 0.0}, "Pt1": {"Vzz_1e21_V_per_m2": -9.39, "asymmetry": 0.0, "Vzz_axis": "along c"}, "Pt2": {"Vzz_1e21_V_per_m2": -6.25, "asymmetry": 0.0, "Vzz_axis": "along c"}, "Pt3": {"Vzz_1e21_V_per_m2": -13.4, "asymmetry": 0.0, "Vzz_axis": "along c"}, "Pt4": {"Vzz_1e21_V_per_m2": -9.9, "asymmetry": 0.15, "Vzz_axis": "at right angles to c"}, "Pt5": {"Vzz_1e21_V_per_m2": -9.17, "asymmetry": 0.07, "Vzz_axis": "at right angles to c"}, "Ga": {"Vzz_1e21_V_per_m2": -1.45, "asymmetry": 0.0, "isotope": "69Ga", "quadrupole_coupling_size_MHz": 5.98, "highest_NQR_line_MHz": 2.99}}}, "ground_state": {"method": "r²SCAN", "program": "dft", "energy_above_hull_meV_per_atom": 10, "magnetic_order": "none"}, "notes_on_the_results": {"notes": ["In 10²¹ V/m², Vzz comes out as +0.05 (asymmetry 0.00) at Y1. That isn't given as a value, since it changes much with the k-points.", "At Pt2, a coarser mesh of k-points changes the gradient by 7%.", "By Löwdin's projections in the DFT code, Pt1's d orbitals hold 9.02 electrons, and dxy + dx²−y² − (dxz + dyz)/2 − dz² is +0.06, with z along the axis of Vzz; Pt3's d orbitals hold 9.01 electrons, and dxy + dx²−y² − (dxz + dyz)/2 − dz² is +0.06, with z along the axis of Vzz; Pt4's d orbitals hold 9.01 electrons, and dxy + dx²−y² − (dxz + dyz)/2 − dz² is +0.06, with z along the axis of Vzz. These counts move charge from anions to cations, so they compare only between sites with like neighbours, and to about 0.03 electron. A positive imbalance makes Vzz more positive, but uneven p orbitals, which aren't counted, often outweigh it.", "The gradient at Pt1, Pt2, Pt3, Pt4 and Pt5 is what is left of large parts that cancel.", "At Y2 and Ga, a coarser mesh of k-points may change the gradient by up to a quarter, or by 0.04 × 10²¹ V/m² where it is small.", "We haven't compared a gradient at Pt1, Pt2, Pt3, Pt4 and Pt5 with measurement, so the known error doesn't cover it."]}, "run_times": {"this_property": ["r²SCAN single point with electric field gradients (16 atoms, 726 k-points): 1.9 min on 4 vCPUs (Intel Xeon).", "r²SCAN single point with electric field gradients on a coarser k-mesh as a check (16 atoms, 324 k-points): 52 s on 4 vCPUs (Intel Xeon).", "r²SCAN single point (16 atoms, 768 k-points): 70 s on 16 vCPUs (Intel Xeon).", "Together these used 30 vCPU-minutes."]}}